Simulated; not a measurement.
{"formula": "Ge5Te6", "space_group": "R-3m", "property": "orbital make-up of the electronic states", "method": {"name": "r²SCAN+rVV10, with Löwdin's projections of the states", "program": "our DFT code", "known_error": "In our tests on 61 crystals, our DFT code and VASP agreed within 0.05 eV on a centre and 1 point on a share nine times in ten, but another choice of orbitals often changes a share by 10 to 60% of itself, and typically moves a centre by 0.1 eV, or by 0.3 for an early metal's d and 0.7 for a metal's p."}, "notes": ["Our DFT code projects the states on free atoms' orbitals, made orthogonal by Löwdin's method, and our own script averages over energy, so counts and shares are approximate.", "A shell's centre is the mean energy of the middle 80% of its filled states, over all its element's atoms, and its marks are the means around their 10% and 90% points. Its count includes its share of the bonds, so a formally empty shell has one too.", "Energies are from the Fermi level, and states are counted down to −17 eV. A shell may have gaps between its marks, so its centre is a mean and needn't be a level. Weight in a distant band can pull a mark far out, and the centre too.", "Densities of states are of both spins, and are converged to about 5%, except beside narrow peaks and in dips. Those at the Fermi level are averaged over about 0.1 eV, so beside a steep edge they take in its tail.", "The rest of the states lies in shells that aren't named, such as most elements' outer s, or in no orbital, as between the atoms.", "These states are calculated without spin–orbit coupling, which would split Te 5p."], "structure": {"cell": {"a": 4.071, "c": 62.093}, "sites": [["Ge", "3a", 0, 0, 0], ["Ge", "6c", 0, 0, 0.2754], ["Ge", "6c", 0, 0, 0.451], ["Te", "6c", 0, 0, 0.0833], ["Te", "6c", 0, 0, 0.1918], ["Te", "6c", 0, 0, 0.3609]], "relaxed_in": "r²SCAN+rVV10", "starting_structure": "a calculated one, made by putting other elements into a structure from the Materials Project or the Crystallography Open Database and relaxing it with the learned potential PET-OMat"}, "values": {"filled_shells": {"Ge 4s": {"electrons_per_atom": 1.8, "centre_eV": -7.59, "lower_mark_eV": -11.7, "upper_mark_eV": -1.4}, "Ge 4p": {"electrons_per_atom": 2.3, "centre_eV": null, "lower_mark_eV": null, "upper_mark_eV": -1.3}, "Te 5s": {"electrons_per_atom": 1.8, "centre_eV": -11.24, "lower_mark_eV": -12.8, "upper_mark_eV": -6.2}, "Te 5p": {"electrons_per_atom": 4.1, "centre_eV": -2.89, "lower_mark_eV": -6.9, "upper_mark_eV": -0.7}}, "states_at_the_fermi_level_per_eV_per_atom": 0.5, "mean_states_per_eV_per_atom_in_ranges_from_the_fermi_level": {"−1.5 to 0 eV": 0.52, "−0.3 to 0 eV": 0.55, "0 to 0.3 eV": 0.44, "0 to 1.5 eV": 0.15}, "shares_at_the_fermi_level_percent": {"Te 5p": 66, "Ge 4s": 22, "Ge 4p": 8, "Te 5s": 1, "the rest": 3}, "states_at_the_fermi_level_per_eV_per_atom_of_its_element": {"Ge 4s": 0.24, "Ge 4p": 0.088, "Te 5s": 0.009, "Te 5p": 0.61}}, "ground_state": {"method": "r²SCAN+rVV10", "program": "our DFT code", "energy_above_hull_meV_per_atom": 24, "magnetic_order": "none"}, "notes_on_the_results": {"notes": ["Part of Ge 4p lies far down, among the s bands, which pull its lower mark down to −11.0 eV, and can pull its centre too, which comes out at −3.94 eV, so neither is given as a value.", "Within 1.5 eV of the Fermi level the density of states, per eV and atom and averaged over about 0.1 eV, is highest (0.75) at the lower end of that range. Unaveraged, it is under 0.002, as in a gap or a very light band, from about +0.93 to +1.28 eV."]}, "run_times": {"this_property": ["Our DFT code, r²SCAN+rVV10 single point with density of states (11 atoms, 10×10×10 k-mesh, 19×19×19 k-mesh for the density of states): 87 s on 16 vCPUs (AMD EPYC)."]}}